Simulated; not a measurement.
{"formula": "C6H14N8NiO2", "space_group": "P2_1/c", "property": "band gap", "method": {"name": "HSE06, without phonons or spin–orbit coupling, but for the values that name the coupling", "program": "dft", "known_error": ""}, "notes": ["If this gap lies between the filled and the empty d levels of Ni, HSE06 may overstate it, since in pyrite it sets such levels over 1 eV farther apart than GW does (Zhang and Jiang, 2021, Front. Chem. 9, 747972).", "HSE06's band edges were sought on its k-mesh, at points where the ground state's bands lie at or near their edges, and where its own levels pointed to a narrower gap. So a place that symmetry doesn't fix is usually taken from those bands, and is only rough.", "Coordinates of k are in the reciprocal axes of the conventional cell."], "structure": {"cell": {"a": 5.458, "b": 6.601, "c": 14.789, "beta": 97.27}, "sites": [["Ni", "2a", 0, 0, 0], ["C", "4e", 0.1912, 0.0503, 0.7929], ["C", "4e", 0.327, 0.1213, 0.3592], ["C", "4e", 0.4236, 0.5772, 0.6029], ["O", "4e", 0.1464, 0.1266, 0.5666], ["N", "4e", 0.1986, 0.1907, 0.0658], ["N", "4e", 0.2409, 0.672, 0.5534], ["N", "4e", 0.3679, 0.1619, 0.8563], ["N", "4e", 0.4026, 0.1312, 0.1134], ["H", "4e", 0.0059, 0.0984, 0.8037], ["H", "4e", 0.1323, 0.0939, 0.3643], ["H", "4e", 0.2196, 0.0836, 0.7224], ["H", "4e", 0.2109, 0.6114, 0.3056], ["H", "4e", 0.2443, 0.6753, 0.0464], ["H", "4e", 0.377, 0.0485, 0.2975], ["H", "4e", 0.4348, 0.0521, 0.4179]], "relaxed_in": "r²SCAN+rVV10", "starting_structure": "a measured one from the Crystallography Open Database"}, "values": {"band_gap_eV": 2.88, "gap_type": "indirect", "valence_top_at": "near k = (0, 0.25, 0)", "conduction_bottom_at": "zone-boundary point k = (0.5, 0, 0)", "least_direct_gap_eV": 3.04, "least_direct_gap_at": "zone-boundary point k = (0.5, 0, 0)", "band_gap_with_spin_orbit_eV": 2.88}, "ground_state": {"method": "r²SCAN+rVV10", "program": "dft", "energy_above_hull_meV_per_atom": 271, "band_gap_eV": 1.46, "magnetic_order": "none"}, "notes_on_the_results": {"notes": ["Spin–orbit coupling doesn't change the gap in r²SCAN on this structure, and so is taken not to change HSE06's.", "The remaining notes are on the crystal's structure and ground state.", "Its volume ends 5% smaller than in the measured structure from which it began. The calculation leaves out thermal and zero-point expansion."]}, "run_times": {"this_property": ["HSE06 single point with band energies (62 atoms, 36 k-points, bands at 8 k-points): 91 s on 32 vCPUs (Intel Xeon).", "r²SCAN single point, 2 runs (62 atoms): 9 s (24 k-points) and 22 s (72 k-points) on 16 vCPUs (Intel Xeon).", "r²SCAN single point with band energies, 2 runs (62 atoms, 24 k-points): 10 s (bands at 25 k-points) and 20 s (bands at 54 k-points) on 16 vCPUs.", "r²SCAN+SOC single point with band energies (62 atoms, 24 k-points, with a search for the band edges over many further k-points): 32 s on 16 vCPUs (Intel Xeon).", "Together these used 73 vCPU-minutes.", "Of these, the runs added for a study of the band edges with spin–orbit coupling (methods run: r²SCAN, r²SCAN+SOC) used 25 vCPU-minutes.", "A calculation may also rest on runs that weren't added for it."]}}